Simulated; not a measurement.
{"formula": "Cu2ZrSeS2", "space_group": "C2/m", "property": "infrared spectrum", "method": {"name": "r²SCAN, from the harmonic vibrations at Γ and the Born charges", "program": "dft", "known_error": "In our tests of r²SCAN on 200 measured infrared and Raman lines of 41 crystals, half of the frequencies were within 1.6% and nine in ten within 7%, soft ones worst, but no intensity was compared with a measurement."}, "notes": ["By symmetry, the optical modes are 12Ag + 6Bg, seen in Raman spectra alone; and 5Au + 10Bu, seen in infrared spectra alone.", "Only a few kinds of bond are examined in naming a mode's motion, so it may also stretch others.", "The lines are at their harmonic, transverse frequencies. Stability away from Γ wasn't calculated. Intensities are areas, averaged over directions and for a mole of the formula as it's written. A relative one has the largest as 100, and is null where symmetry forbids the line. Brackets give the direction of the field that is absorbed. Only the main shares of the kinetic energy are given.", "The remaining notes are on the crystal's structure and ground state.", "r²SCAN puts Cu's and Ag's filled d levels too high, so such a compound's gap is typically 0.6 to 1.1 eV too narrow, and can close."], "structure": {"cell": {"a": 18.874, "b": 3.809, "c": 6.8, "beta": 98.13}, "sites": [["Cu", "4i", 0.0443, 0, 0.1711], ["Cu", "4i", 0.2931, 0, 0.5617], ["Zr", "4i", 0.3563, 0, 0.9635], ["Se", "4i", 0.2463, 0, 0.2177], ["S", "4i", 0.0801, 0, 0.8468], ["S", "4i", 0.4136, 0, 0.6633]], "relaxed_in": "r²SCAN", "starting_structure": "a calculated one from the Open Quantum Materials Database"}, "values": {"infrared_active_lines": 15, "strongest_line_cm-1": 274, "its_intensity_km_per_mol": 370, "total_intensity_km_per_mol": 1454, "highest_polar_longitudinal_frequency_cm-1": 373, "lines": [{"frequency_cm-1": 52, "symmetry": "Au (∥ b)", "relative_intensity": 0, "raman_active": false, "kinetic_energy": "Cu 86%"}, {"frequency_cm-1": 53, "symmetry": "Bg", "relative_intensity": null, "raman_active": true, "kinetic_energy": "Cu 38%, Zr 34%, S 23%"}, {"frequency_cm-1": 70, "symmetry": "Bu (⊥ b)", "relative_intensity": 0, "raman_active": false, "kinetic_energy": "Cu 78%"}, {"frequency_cm-1": 73, "symmetry": "Ag", "relative_intensity": null, "raman_active": true, "kinetic_energy": "Cu 48%, Zr 34%, S 17%"}, {"frequency_cm-1": 86, "symmetry": "Ag", "relative_intensity": null, "raman_active": true, "kinetic_energy": "Cu 73%, S 18%"}, {"frequency_cm-1": 100, "symmetry": "Au (∥ b)", "relative_intensity": 13, "raman_active": false, "kinetic_energy": "Se 50%, Cu 40%"}, {"frequency_cm-1": 104, "symmetry": "Bg", "relative_intensity": null, "raman_active": true, "kinetic_energy": "Cu 56%, Se 23%"}, {"frequency_cm-1": 116, "symmetry": "Ag", "relative_intensity": null, "raman_active": true, "kinetic_energy": "Cu 67%"}, {"frequency_cm-1": 119, "symmetry": "Bg", "relative_intensity": null, "raman_active": true, "kinetic_energy": "Cu 46%, Zr 32%"}, {"frequency_cm-1": 120, "symmetry": "Au (∥ b)", "relative_intensity": 56, "raman_active": false, "kinetic_energy": "Zr 44%, Se 27%, Cu 17%"}, {"frequency_cm-1": 121, "symmetry": "Bu (⊥ b)", "relative_intensity": 2, "raman_active": false, "kinetic_energy": "Cu 78%, Se 17%"}, {"frequency_cm-1": 127, "symmetry": "Ag", "relative_intensity": null, "raman_active": true, "kinetic_energy": "Cu 47%, Se 26%, Zr 21%"}, {"frequency_cm-1": 135, "symmetry": "Bu (⊥ b)", "relative_intensity": 2, "raman_active": false, "kinetic_energy": "Cu 50%, Se 31%"}, {"frequency_cm-1": 140, "symmetry": "Bg", "relative_intensity": null, "raman_active": true, "kinetic_energy": "Se 58%, Cu 39%", "motion": "stretches Cu–Se"}, {"frequency_cm-1": 150, "symmetry": "Ag", "relative_intensity": null, "raman_active": true, "kinetic_energy": "Cu 63%, Zr 18%, Se 16%"}, {"frequency_cm-1": 154, "symmetry": "Bu (⊥ b)", "relative_intensity": 4, "raman_active": false, "kinetic_energy": "Zr 37%, Cu 30%, S 18%"}, {"frequency_cm-1": 161, "symmetry": "Ag", "relative_intensity": null, "raman_active": true, "kinetic_energy": "Se 38%, Cu 28%, Zr 23%"}, {"frequency_cm-1": 178, "symmetry": "Ag", "relative_intensity": null, "raman_active": true, "kinetic_energy": "Se 44%, Zr 38%"}, {"frequency_cm-1": 200, "symmetry": "Bu (⊥ b)", "relative_intensity": 11, "raman_active": false, "kinetic_energy": "Cu 51%, Se 43%", "motion": "stretches Cu–Se"}, {"frequency_cm-1": 209, "symmetry": "Bu (⊥ b)", "relative_intensity": 30, "raman_active": false, "kinetic_energy": "Zr 45%, Se 41%"}, {"frequency_cm-1": 227, "symmetry": "Bu (⊥ b)", "relative_intensity": 14, "raman_active": false, "kinetic_energy": "S 74%, Cu 15%", "motion": "stretches Cu–S"}, {"frequency_cm-1": 233, "symmetry": "Ag", "relative_intensity": null, "raman_active": true, "kinetic_energy": "Se 56%, Cu 26%", "motion": "stretches Cu–Se"}, {"frequency_cm-1": 249, "symmetry": "Ag", "relative_intensity": null, "raman_active": true, "kinetic_energy": "S 81%, Cu 17%", "motion": "stretches Cu–S"}, {"frequency_cm-1": 274, "symmetry": "Au (∥ b)", "relative_intensity": 100, "raman_active": false, "kinetic_energy": "S 74%", "motion": "stretches Cu–S"}, {"frequency_cm-1": 277, "symmetry": "Bg", "relative_intensity": null, "raman_active": true, "kinetic_energy": "S 78%, Cu 22%", "motion": "stretches Cu–S"}, {"frequency_cm-1": 279, "symmetry": "Bg", "relative_intensity": null, "raman_active": true, "kinetic_energy": "S 81%, Zr 19%"}, {"frequency_cm-1": 283, "symmetry": "Au (∥ b)", "relative_intensity": 64, "raman_active": false, "kinetic_energy": "S 82%", "motion": "stretches Cu–S"}, {"frequency_cm-1": 293, "symmetry": "Ag", "relative_intensity": null, "raman_active": true, "kinetic_energy": "S 83%, Cu 15%", "motion": "stretches Cu–S"}, {"frequency_cm-1": 295, "symmetry": "Bu (⊥ b)", "relative_intensity": 24, "raman_active": false, "kinetic_energy": "S 81%", "motion": "stretches Cu–S"}, {"frequency_cm-1": 329, "symmetry": "Bu (⊥ b)", "relative_intensity": 36, "raman_active": false, "kinetic_energy": "S 88%"}, {"frequency_cm-1": 333, "symmetry": "Ag", "relative_intensity": null, "raman_active": true, "kinetic_energy": "S 76%, Zr 22%"}, {"frequency_cm-1": 360, "symmetry": "Ag", "relative_intensity": null, "raman_active": true, "kinetic_energy": "S 81%, Zr 15%"}, {"frequency_cm-1": 362, "symmetry": "Bu (⊥ b)", "relative_intensity": 38, "raman_active": false, "kinetic_energy": "S 72%, Zr 25%"}]}, "ground_state": {"method": "r²SCAN", "program": "dft", "energy_above_hull_meV_per_atom": 2, "magnetic_order": "none"}, "notes_on_the_results": {"notes": ["The Born charges, as means over directions and each element's atoms, are 0.56 for Cu, 4.28 for Zr, −2.35 for Se and −1.53 for S. A line's dipole needn't follow from the mean Born charges, since their principal values run from 0.16 to 1.08 for Cu, from 3.23 to 5.99 for Zr, from −3.01 to −1.86 for Se and from −3.25 to −0.69 for S."]}, "run_times": {"this_property": ["r²SCAN DFPT Γ-point phonons, permittivity and Born charges with their ground state (12 atoms, 135 k-points, 600-point k-mesh for the density and further k-points of its own for the field's response): 9.3 min on 16 vCPUs (Intel Xeon)."]}}